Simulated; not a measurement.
{"formula": "CuAuF6", "space_group": "R-3", "property": "infrared spectrum", "method": {"name": "r²SCAN, from the harmonic vibrations at Γ and the Born charges, with those charges from Berry phases, and with the electronic permittivity in HSE06", "program": "dft", "known_error": "In our tests of r²SCAN on 200 measured infrared and Raman lines of 41 crystals, half of the frequencies were within 1.6% and nine in ten within 7%, soft ones worst, but no intensity was compared with a measurement; none of those tests was on a magnet."}, "notes": ["In our tests HSE06's electronic permittivity was 5% below the measured one in MnO, and 7 to 25% below PBEsol+U's in four oxides.", "By symmetry, the optical modes are 3Ag + 3Eg, seen in Raman spectra alone; and 4Au + 4Eu, seen in infrared spectra alone.", "Only a few kinds of bond are examined in naming a mode's motion, so it may also stretch others.", "The lines are at their harmonic, transverse frequencies. Stability away from Γ wasn't calculated. Intensities are areas, averaged over directions and for a mole of the formula as it's written. A relative one has the largest as 100, and is null where symmetry forbids the line. Brackets give the direction of the field that is absorbed. Only the main shares of the kinetic energy are given.", "The values leave out spin–orbit coupling.", "The remaining notes are on the crystal's structure and ground state.", "r²SCAN can choose the wrong magnetic order, or give one to a crystal that really has none."], "caution": "The crystal's structure or ground state is in some doubt; see the notes after the results.", "values": {"infrared_active_lines": 8, "strongest_line_cm-1": 517, "its_intensity_km_per_mol": 1948, "total_intensity_km_per_mol": 5122, "highest_polar_longitudinal_frequency_cm-1": 589, "lines": [{"frequency_cm-1": 120, "symmetry": "Eg", "relative_intensity": null, "raman_active": true, "kinetic_energy": "F 100%"}, {"frequency_cm-1": 175, "symmetry": "Au (∥ c)", "relative_intensity": 13, "raman_active": false, "kinetic_energy": "F 66%, Au 20%"}, {"frequency_cm-1": 178, "symmetry": "Eu (⊥ c)", "relative_intensity": 15, "raman_active": false, "kinetic_energy": "F 69%, Au 20%"}, {"frequency_cm-1": 198, "symmetry": "Eu (⊥ c)", "relative_intensity": 6, "raman_active": false, "kinetic_energy": "F 72%, Cu 18%"}, {"frequency_cm-1": 208, "symmetry": "Ag", "relative_intensity": null, "raman_active": true, "kinetic_energy": "F 100%"}, {"frequency_cm-1": 227, "symmetry": "Au (∥ c)", "relative_intensity": 0, "raman_active": false, "kinetic_energy": "F 83%"}, {"frequency_cm-1": 229, "symmetry": "Ag", "relative_intensity": null, "raman_active": true, "kinetic_energy": "F 100%"}, {"frequency_cm-1": 261, "symmetry": "Eg", "relative_intensity": null, "raman_active": true, "kinetic_energy": "F 100%"}, {"frequency_cm-1": 321, "symmetry": "Eu (⊥ c)", "relative_intensity": 52, "raman_active": false, "kinetic_energy": "Cu 47%, F 40%"}, {"frequency_cm-1": 324, "symmetry": "Au (∥ c)", "relative_intensity": 16, "raman_active": false, "kinetic_energy": "Cu 51%, F 33%, Au 15%"}, {"frequency_cm-1": 340, "symmetry": "Eg", "relative_intensity": null, "raman_active": true, "kinetic_energy": "F 100%", "motion": "stretches Cu–F"}, {"frequency_cm-1": 425, "symmetry": "Ag", "relative_intensity": null, "raman_active": true, "kinetic_energy": "F 100%", "motion": "stretches Cu–F"}, {"frequency_cm-1": 514, "symmetry": "Au (∥ c)", "relative_intensity": 61, "raman_active": false, "kinetic_energy": "F 87%", "motion": "stretches Cu–F"}, {"frequency_cm-1": 517, "symmetry": "Eu (⊥ c)", "relative_intensity": 100, "raman_active": false, "kinetic_energy": "F 89%", "motion": "stretches Cu–F"}]}, "structure": {"cell": {"a": 5.113, "c": 13.816}, "sites": [["Cu", "3a", 0, 0, 0], ["Au", "3b", 0, 0, 0.5], ["F", "18f", 0.0136, 0.3806, 0.7467]], "relaxed_in": "r²SCAN", "starting_structure": "a calculated one from the Open Quantum Materials Database"}, "ground_state": {"method": "r²SCAN", "program": "dft", "energy_above_hull_meV_per_atom": 41, "magnetic_order": "ferrimagnetic"}, "notes_on_the_results": {"notes": ["The Born charges, as means over directions and each element's atoms, are 3.83 for Cu, 3.66 for Au and −1.25 for F. A line's dipole needn't follow from the mean Born charges, since their principal values run from −3.16 to −0.24 for F.", "The remaining notes are on the crystal's structure and ground state.", "Without a U, the gap in r²SCAN of a compound with moments on an open d shell can be several times too narrow."]}, "run_times": {"this_property": ["r²SCAN finite-difference Γ-point phonons with their ground state (8 atoms, 432 k-points, spin-polarised): 87 s on 16 vCPUs (AMD EPYC).", "r²SCAN single point with Berry-phase polarisation (8 atoms, 8×8×8 k-mesh, spin-polarised): 17 s on 4 vCPUs (AMD EPYC).", "r²SCAN single point with Berry-phase polarisation, 8 runs (8 atoms, 8×8×8 k-mesh, spin-polarised): 20 to 32 s each on 16 vCPUs (AMD EPYC), summing to 3.4 min.", "HSE06 single point (8 atoms, 98 k-points, spin-polarised): 25 s on 16 vCPUs (AMD EPYC).", "HSE06 DFPT permittivity and Born charges with their ground state (8 atoms, 98 k-points, further k-points of its own for the field's response, spin-polarised): 8.8 min on 32 vCPUs (AMD EPYC).", "Together these used 6.1 vCPU-hours."]}}